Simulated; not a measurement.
{"formula": "BiNbO4", "space_group": "P-1", "property": "barrier to an ion's migration", "of": {"ion": "Bi", "charge": 3, "mechanism": "interstitial", "path": "the easiest"}, "method": {"name": "a search for hops in the learned potential PET-MAD, which gave no path to be calculated in r²SCAN", "program": "UPET 0.3.1 and ASE 3.30", "known_error": "For insulators' own interstitials we have compared only four barriers with measurements, and plain r²SCAN was 0.2 to 0.4 eV too low for F in three fluorites, and 0.06 for Ag in AgBr."}, "notes": ["Within one search, any second potential only recalculates the energies, with no atom moved, and its figures aren't given here.", "The values leave out spin–orbit coupling.", "The remaining notes are on the crystal's structure and ground state.", "A real form can lie above another if it is made at high pressure or temperature. DFT can also misrank two forms, as r²SCAN puts rutile above anatase, and hcp Co above bcc.", "With spin–orbit coupling a gap in r²SCAN is usually too narrow, so it needn't be nearer the real one than the gap without."], "caution": "The crystal's structure or ground state is in some doubt; see the notes after the results.", "structure": {"cell": {"a": 5.543, "b": 7.651, "c": 7.973, "alpha": 77.79, "beta": 89.74, "gamma": 92.86}, "sites": [["Bi", "2i", 0.2169, 0.1667, 0.1264], ["Bi", "2i", 0.2651, 0.1219, 0.6282], ["Nb", "2i", 0.255, 0.6747, 0.1779], ["Nb", "2i", 0.2768, 0.6554, 0.6783], ["O", "2i", 0.0386, 0.8442, 0.6472], ["O", "2i", 0.0626, 0.4534, 0.7177], ["O", "2i", 0.0586, 0.894, 0.1765], ["O", "2i", 0.2011, 0.6704, 0.9515], ["O", "2i", 0.3434, 0.6808, 0.4472], ["O", "2i", 0.4209, 0.448, 0.2286], ["O", "2i", 0.4599, 0.1701, 0.8612], ["O", "2i", 0.4943, 0.104, 0.3219]], "relaxed_in": "r²SCAN", "starting_structure": "a measured one from the Crystallography Open Database"}, "values": {"barrier_eV": null}, "ground_state": {"method": "r²SCAN", "program": "dft", "energy_above_hull_meV_per_atom": 8, "magnetic_order": "none"}, "notes_on_the_results": {"notes": ["No barrier is given, since in the learned potential PET-MAD the atoms round the interstitial rearrange too far for it to be followed from site to site, which can be a sign that the crystal itself is unstable. That rests on structures that the potential relaxed and DFT didn't.", "The remaining notes are on the crystal's structure and ground state.", "The crystal lies 8 meV per atom above another structure of this formula, a measured one (COD 1532718) in space group Pnna.", "Without spin–orbit coupling, a wide gap in r²SCAN of an oxide of Bi is typically within about 10% of the measured edge of absorption."]}, "run_times": {"this_property": ["The learned potential PET-MAD, relaxations and nudged elastic bands for an interstitial's hops, unfinished (49 atoms): 88 min on 16 vCPUs (AMD EPYC)."]}}